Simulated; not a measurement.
{"formula": "Hg2PdNpO6", "space_group": "C2/m", "property": "Mössbauer parameters", "of": {"nucleus": "237Np"}, "method": {"name": "r²SCAN", "program": "dft", "known_error": "In our tests its isomer shifts missed 6 measured ones by 6 mm/s on average, of a range of 92."}, "notes": ["The parameters are for atoms at rest. They are calculated with harder PAW data than usual. Velocities are for the γ ray of 59.54 keV. They are calculated without the U, on the structure and in the magnetic order that r²SCAN+U gave. The coupling is eQVzz, for the ground level's tabulated quadrupole moment Q of +3886 mb (Stone, IAEA, INDC(NDS)-0833, 2021).", "The isomer shift is against NpAl₂, from the density at the nucleus by a straight line that is fitted to the measured shifts of 6 sites. So few sites, of which only one is in a metal, make the known error itself unsure. The one of Np(VI) was missed by 16 mm/s when it was left out of the fit. We haven't compared this nucleus's calculated couplings with measured ones.", "Spin–orbit coupling is left out, which can move the gradients at and beside Hg and Np. In our tests it moved some heavy elements' by next to nothing, and Bi's in Bi₂Se₃ by over half.", "The gradients are those of the magnetic state, whose order, uneven filling of the orbitals or slight distortion can give a site a gradient or an asymmetry that the structure's symmetry forbids.", "The remaining notes are on the crystal's structure and ground state.", "The ground state's moments on neptunium are the spins alone, without the orbital moments that spin–orbit coupling brings. The real moments on neptunium, and their order, may be quite different, or they may vanish.", "r²SCAN+U can choose the wrong magnetic order, or give one to a crystal that really has none."], "caution": "The crystal's structure or ground state is in some doubt; see the notes after the results.", "structure": {"cell": {"a": 10.754, "b": 5.7, "c": 4.883, "beta": 111.75}, "sites": [["Hg", "4i", 0.2161, 0, 0.7022], ["Pd", "2a", 0, 0, 0], ["Np", "2d", 0, 0.5, 0.5], ["O", "4i", 0.3343, 0, 0.1651], ["O", "8j", 0.09, 0.2339, 0.3149]], "relaxed_in": "r²SCAN+U (U = 1 eV on Np)", "starting_structure": "a calculated one from the Alexandria database"}, "values": {"sites": {"Np": {"isomer_shift_mm_per_s": -56, "quadrupole_coupling_mm_per_s": null}}}, "ground_state": {"method": "r²SCAN+U", "program": "dft", "energy_above_hull_meV_per_atom": 61, "magnetic_order": "antiferromagnetic", "kind_of_order_is_decided_in_this_method": false}, "notes_on_the_results": {"notes": ["At Np the calculation gives a quadrupole coupling eQVzz of +87.27 mm/s, from Vzz = +44.6 towards a neighbouring O and η = 0.07, with Vzz in 10²¹ V/m².", "No quadrupole coupling is given as a value, since the f shell may be partly filled, and this calculation can't be relied on for which of its orbitals are filled.", "No hyperfine field is given, since at Np it usually comes mostly from the 5f electrons' orbital moment, which needs spin–orbit coupling.", "The remaining notes are on the crystal's structure and ground state.", "The magnetic order is undecided, since the lowest states are too close to rank with confidence.", "The gap depends on the order: in r²SCAN+U and on the same k-points, another state, with a net moment of 1.0 μB per formula unit, has a gap that is 0.09 eV narrower.", "The electrons with a U may settle in several states, and this is the lowest that a search found in this cell."]}, "run_times": {"this_property": ["r²SCAN single point, 2 runs (20 atoms, spin-polarised): 26 s (40 k-points) and 77 s (144 k-points) on 16 vCPUs (Intel Xeon).", "r²SCAN single point with electric field gradients (20 atoms, 144 k-points, spin-polarised, 800 eV cutoff): 3.5 min on 16 vCPUs (Intel Xeon).", "Together these used 84 vCPU-minutes."]}}